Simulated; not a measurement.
{"title": "Dissociative adsorption, on Ru(0001), with a quarter layer of O in hcp hollows (2×2): Ru(EtCp)₂ dissociates at a C–H bond of an ethyl's CH₃", "sort": "dissociative adsorption", "process": "Steps of this sort occur in chemical vapour and atomic layer deposition. These molecules and this surface are one of many combinations that were calculated for comparison, and need not be a working process.", "equation": "Ru(EtCp)₂ → C₁₄H₁₇Ru* + H*", "notation": "A star marks what is bound to the surface. EtCp is ethylcyclopentadienyl.", "surface": "Ru(0001), with a quarter layer of O in hcp hollows (2×2)", "molecules": ["Ru(EtCp)₂, bis(ethylcyclopentadienyl)ruthenium"], "series": [{"series": "on several surfaces: Ru(EtCp)₂ dissociates at a C–H bond of an ethyl's CH₃", "what_changes": "the surface", "here": "Ru(0001), with a quarter layer of O in hcp hollows (2×2)"}], "method": {"slab": "The slab was cut from the bulk crystal, with 4 atomic layers. The lowest 2 are held at the bulk's places. The cell has r²SCAN+rVV10's own lattice constants. For this record DFT relaxed all but the 32 held atoms of the slab's 68 (Ru₆₄O₄), in a periodic cell of 10.79 by 10.79 Å at 120° (1.01 nm²) that is 27.5 Å high.", "dft": "Plane-wave PAW DFT in our DFT code, with a cutoff of 540 eV (around which the plane waves fade out), a 3×3 mesh of k-points shifted from Γ by 0.5 and 0.5 of a step, Gaussian smearing of 0.2 eV and a dipole correction. Each gas is one molecule in a box, at the same cutoff. Structures were converged on r²SCAN+rVV10's own forces, to 0.03 eV/Å unless a doubt says otherwise, by our optimiser, in which a learned potential only chooses the next point. Each energy is then a single point with a search for lower electronic states, magnetic ones included. The values in rev-vdW-DF2 and RPBE are such single points on r²SCAN+rVV10's structures, and not those methods' own minima or saddles. RPBE has no dispersion term, so can put a state that dispersion binds, as it does a large adsorbed molecule, far too high.", "search": "Paths were searched with the potential PET-MAD (PET-MAD-S 1.6, learned from r²SCAN without spin), with D3(BJ) added. From 8 choices of reacting atoms it relaxed 224 poses with the bonds half made, tried to climb from 32 of them to saddles, and drove the bonds from 20 other starts, and found 36 paths, repeats included. The choices were of these sorts: with the molecule's H brought to an O atom bonded to three Ru, and its C to a Ru atom bonded to nine Ru; with the molecule's H brought to an O atom bonded to three Ru, and its C to a Ru atom bonded to one O and nine Ru; over one Ru atom; with the molecule's H brought to a Ru atom bonded to one O and nine Ru, and its C to a Ru atom bonded to nine Ru; with the molecule's H brought to a Ru atom bonded to nine Ru, and its C to a Ru atom bonded to one O and nine Ru; with the molecule's H brought to a Ru atom bonded to one O and nine Ru, and its C to a Ru atom bonded to one O and nine Ru. A second learned potential made 181 further searches for saddles and relaxed 200 poses of the adsorbed gas. The path that is given began as the second potential's proposal. 10 of the lowest paths were then tried in DFT. The record gives one that runs downhill from the gas if there is one, and otherwise the lowest, preferring those without side reactions. Each saddle has a negative curvature in DFT, and was followed down on both sides. A lower path, or another reaction altogether, may exist. Any barrier between the gas and the path's start wasn't searched for in DFT.", "zero_point_terms": "They are harmonic, from the vibrations of 12 atoms at and around the reacting bonds, with all the others held. Each is for r²SCAN+rVV10's own states, and needn't suit a method whose value is between others. None is given for a value whose free molecule isn't wholly among those atoms.", "warnings": "The optimiser's points go through the program's interface for dynamics, which can warn of a trajectory's energy whenever the search jumps to an unrelated structure. A real change of electronic state at a given structure shows against its single point, and is then listed as a doubt."}, "known_errors": ["This sort of step missed our check against measurements. Against 10 barriers from the gas to the dissociation of H₂, CH₄ and NH₃ on elemental metals, derived from experiments, r²SCAN+rVV10 was off by 0.34 eV on average (55% of their mean size), and too low in 9. Of 24 differences over 0.3 eV between those cases, r²SCAN+rVV10 had the right sign in 24, and was off by 0.26 eV (35%) on average. Most of the references are for a rigid face, where ours relaxes. That of H₂ on Ru is on the way in from the gas, where ours is a later saddle. No precursor was checked.", "In 97 random steps of this kind, searched with one potential, a second search with twice the tries found a path more than 0.1 eV lower, or one with no barrier, in 16, where barriers averaged 0.9 eV. Three slower ones hadn't ended, and neither search can find a mechanism that wasn't among its routes.", "On our structures, mostly of non-metals, VASP's single points repeated 133 of r²SCAN+rVV10's barriers to 0.008 eV on average (1% of their mean size), and 159 reaction energies to 0.012 eV (1%). A finer k-mesh moved such values by under 0.01 eV on average (under 1%), and by 0.17 eV at most.", "Energies are electronic ones, extrapolated to no smearing, with no zero-point, thermal or entropy terms and no spin–orbit coupling. They hold for this slab and coverage, and the slab's size wasn't varied for this case."], "reacting_bonds": {"site_and_mechanism": "with the molecule's H brought to an O atom bonded to three Ru, and its C to a Ru atom bonded to one O and nine Ru (as the search began, since a pair that it drew together doesn't meet on the path)", "bonds_to_break": ["H80–C73"], "pairs_that_the_search_drew_together": ["H80–O66", "C73–Ru53"]}, "outcome": "One saddle was found on the path.", "values": [{"quantity": "barrier", "definition": "The energy of the saddle less that of the adsorbed complex. The path itself starts 0.20 eV above the latter, and no barrier between those two was calculated.", "eV": {"r²SCAN+rVV10": 0.98, "rev-vdW-DF2": 0.99, "RPBE": 1.11}, "agreement": "The slab's 2 methods with dispersion span 0.01 eV, or 1% of r²SCAN+rVV10's value.", "zero_point_term_to_add_eV": {"r²SCAN+rVV10": -0.16}}, {"quantity": "saddle's energy from the gas", "definition": "The energy of the saddle less that of the reactants apart. It's negative where the saddle lies below the gas's level.", "eV": {"r²SCAN+rVV10": -0.58, "rev-vdW-DF2": -0.26, "RPBE": 1.63}, "agreement": "The slab's 2 methods with dispersion agree on the sign, and span 0.32 eV, or 55% of r²SCAN+rVV10's value. RPBE, without dispersion, has the opposite sign to r²SCAN+rVV10."}, {"quantity": "reverse barrier", "definition": "The energy of the saddle less that of the path's end.", "eV": {"r²SCAN+rVV10": 0.21, "rev-vdW-DF2": 0.19, "RPBE": 0.11}, "agreement": "The slab's 2 methods with dispersion span 0.02 eV, or 10% of r²SCAN+rVV10's value.", "zero_point_term_to_add_eV": {"r²SCAN+rVV10": -0.04}}, {"quantity": "largest rise", "definition": "Each method's own largest rise from one state to a later one, between the reactants and the products, among the states that it calculated. In r²SCAN+rVV10 it's from the adsorbed complex to the saddle.", "eV": {"r²SCAN+rVV10": 0.98, "rev-vdW-DF2": 0.99, "RPBE": 1.63}, "agreement": "The slab's 2 methods with dispersion span 0.01 eV, or 1% of r²SCAN+rVV10's value.", "zero_point_term_to_add_eV": {"r²SCAN+rVV10": -0.16}}, {"quantity": "adsorption energy", "definition": "The energy of the adsorbed complex less that of the reactants apart. It's negative where the gas binds, before it reacts. Only places near the reacting sites were searched.", "eV": {"r²SCAN+rVV10": -1.56, "rev-vdW-DF2": -1.25, "RPBE": 0.53}, "agreement": "The slab's 2 methods with dispersion agree on the sign, and span 0.31 eV, or 20% of r²SCAN+rVV10's value. RPBE, without dispersion, has the opposite sign to r²SCAN+rVV10."}, {"quantity": "reaction energy", "definition": "The energy of the path's end less that of the reactants apart. It's negative where the step releases energy. The product is the minimum in which this path ends, and may not be the lowest.", "eV": {"r²SCAN+rVV10": -0.79, "rev-vdW-DF2": -0.45, "RPBE": 1.52}, "agreement": "The slab's 2 methods with dispersion agree on the sign, and span 0.34 eV, or 43% of r²SCAN+rVV10's value. RPBE, without dispersion, has the opposite sign to r²SCAN+rVV10."}, {"quantity": "reaction energy to the lowest product found", "definition": "The same equation's energy, to the lowest product of a separate search over sites and conformers, which a learned potential proposed and DFT relaxed. No path to that product was calculated. This case's series take this value. Its route or site, before it relaxed: with the molecule's H brought to a Ru atom bonded to one O and nine Ru, and its C to a Ru atom bonded to one O and nine Ru. In it C73 is bonded to H82, H81, C72, Ru53 and Ru52; H80 is bonded to Ru64, Ru49 and Ru52. It's the lower of the two in r²SCAN+rVV10, but in RPBE the product of the plain reaction energy lies lower.", "eV": {"r²SCAN+rVV10": -0.96, "rev-vdW-DF2": -0.55, "RPBE": 1.74}, "agreement": "The slab's 2 methods with dispersion agree on the sign, and span 0.41 eV, or 43% of r²SCAN+rVV10's value. RPBE, without dispersion, has the opposite sign to r²SCAN+rVV10."}], "rate_constants": {"about": "log₁₀ of rates in s⁻¹ over one saddle at one site, by harmonic transition-state theory. Each takes its method's energies, and r²SCAN+rVV10's quantum vibrations of the atoms that the zero-point terms cover, with those under 50 cm⁻¹ raised to that. The spread is that of the methods with dispersion. It isn't the whole error, since tunnelling, other paths, anharmonic motion and the other atoms' entropy are left out. None is given where a barrier is too low for the theory, or from a molecule that the method binds by under 3kT. They haven't been checked against measurements, and aren't rates of growth or etching.", "tables": [{"of": "From the adsorbed complex over the saddle. The molecule can desorb instead, so this doesn't rank gases by how readily they react.", "rates": [{"celsius": 100, "log10_per_second": {"r²SCAN+rVV10": 1.1, "rev-vdW-DF2": 0.9, "RPBE": null}, "spread_in_decades": 0.2}, {"celsius": 200, "log10_per_second": {"r²SCAN+rVV10": 3.5, "rev-vdW-DF2": 3.3, "RPBE": null}, "spread_in_decades": 0.2}, {"celsius": 300, "log10_per_second": {"r²SCAN+rVV10": 5.0, "rev-vdW-DF2": 4.9, "RPBE": null}, "spread_in_decades": 0.1}, {"celsius": 400, "log10_per_second": {"r²SCAN+rVV10": 6.1, "rev-vdW-DF2": 6.0, "RPBE": null}, "spread_in_decades": 0.1}]}, {"of": "Backwards from the path's end over the saddle.", "rates": [{"celsius": 100, "log10_per_second": {"r²SCAN+rVV10": 10.6, "rev-vdW-DF2": 10.9, "RPBE": 11.9}, "spread_in_decades": 0.3}, {"celsius": 200, "log10_per_second": {"r²SCAN+rVV10": 11.2, "rev-vdW-DF2": 11.4, "RPBE": null}, "spread_in_decades": 0.2}, {"celsius": 300, "log10_per_second": {"r²SCAN+rVV10": 11.5, "rev-vdW-DF2": 11.7, "RPBE": null}, "spread_in_decades": 0.2}, {"celsius": 400, "log10_per_second": {"r²SCAN+rVV10": 11.8, "rev-vdW-DF2": 12.0, "RPBE": null}, "spread_in_decades": 0.2}]}]}, "states": {"about": "All of these are r²SCAN+rVV10's, unless a key names another method. An atom's number is its place in the cell, and a bonded neighbour is any atom within about 1.3 times the sum of the covalent radii, which at a saddle can be a mere contact. Energies count from the surface before the step, with any arriving gas far away. An imaginary wavenumber is from DFT's curvature along a direction that the optimiser's model gave, so its size is a lower limit. Stiff vibrations are the harmonic ones above 1300 cm⁻¹, of the atoms around the reacting bonds alone. Where a molecule has no bound empty level, its LUMO is a state of its box. A d band's centre is taken from 10 eV below the Fermi level to 5 eV above. The dipole is the whole cell's, and is positive where its positive end is on top.", "in_order": [{"state": "the surface before the step", "is": "a minimum", "bonded_neighbours_Å": {"Ru53": "O67 2.00, 9 Ru at 2.54 to 2.86", "O66": "Ru51 2.00, Ru63 2.00, Ru52 2.00"}, "bader_charges_e": {"Ru53": 0.24, "O66": -0.93}, "work_function_eV": 5.29, "d_band_centres_from_the_fermi_level_eV": {"Ru53": -1.88}, "dipole_e_Å": -0.09}, {"state": "the arriving gas", "is": "a molecule of RuC₁₄H₁₈", "lengths_Å": {"H80–C73": 1.09}, "bonded_neighbours_Å": {"C73": "H81 1.09, H80 1.09, H82 1.09, C72 1.52", "H80": "C73 1.09"}, "bader_charges_e": {"C73": 0.05, "H80": -0.02}, "homo_lumo_gap_eV": {"r²SCAN+rVV10": 4.27}}, {"state": "the adsorbed complex", "is": "a minimum off the path, the lowest that was found with the gas whole, which may lie at another site", "energy_eV": -1.56, "lengths_Å": {"H80–C73": 1.09, "C75–Ru54": 2.39, "H84–Ru54": 2.09}, "bonded_neighbours_Å": {"Ru54": "C75 2.39, 9 Ru at 2.58 to 2.72", "C73": "H81 1.09, H82 1.09, H80 1.09, C72 1.53", "C75": "H84 1.12, C74 1.45, C76 1.45, Ru69 2.18, Ru54 2.39", "H80": "C73 1.09", "H84": "C75 1.12"}, "bader_charges_e": {"Ru54": 0.06, "C73": 0.03, "C75": -0.26, "H80": -0.01, "H84": 0.07, "sum over the atoms from the gas": 0.11}, "work_function_eV": 4.03, "dipole_e_Å": 0.61, "other_bonds_since_the_reactants": "Ru54–C75 formed"}, {"state": "the path's start", "is": "a minimum", "energy_eV": -1.36, "lengths_Å": {"H80–C73": 1.12, "H80–O66": 2.79, "C73–Ru53": 3.89}}, {"state": "the saddle", "is": "a saddle", "energy_eV": -0.58, "lengths_Å": {"H80–C73": 1.65, "H80–O66": 2.67, "C73–Ru53": 3.46}, "imaginary_wavenumber_per_cm": 842, "stiff_vibrations_per_cm": [1332, 1416, 1462, 1720, 2977, 3025, 3067, 3093], "bonded_neighbours_Å": {"Ru53": "O67 2.00, 9 Ru at 2.53 to 2.85", "O66": "Ru63 1.99, Ru52 2.01, Ru51 2.01", "C73": "H82 1.09, H81 1.09, C72 1.53, Ru56 2.29", "H80": "Ru56 1.68"}, "bader_charges_e": {"Ru53": 0.24, "O66": -0.94, "C73": -0.18, "H80": -0.07, "sum over the atoms from the gas": -0.11}, "work_function_eV": 4.38, "dipole_e_Å": 0.41, "other_bonds_since_the_reactants": "Ru56–C73 and Ru56–H80 formed"}, {"state": "the path's end", "is": "a minimum", "energy_eV": -0.79, "lengths_Å": {"H80–C73": 2.28, "H80–O66": 2.74, "C73–Ru53": 3.24}, "stiff_vibrations_per_cm": [1324, 1404, 1458, 2976, 2982, 3035, 3068], "bonded_neighbours_Å": {"Ru53": "O67 2.01, 9 Ru at 2.52 to 2.86", "O66": "Ru63 1.98, Ru52 2.01, Ru51 2.02", "C73": "H81 1.09, H82 1.10, C72 1.53, Ru56 2.19", "H80": "Ru56 1.78, Ru51 1.83, Ru55 1.87"}, "bader_charges_e": {"Ru53": 0.25, "O66": -0.93, "C73": -0.18, "H80": -0.2, "sum over the atoms from the gas": -0.3}, "work_function_eV": 4.42, "dipole_e_Å": 0.39, "other_bonds_since_the_reactants": "Ru51–H80, Ru55–H80, Ru56–C73 and Ru56–H80 formed"}]}, "structures": {"about": "Positions in Å of the reacting groups and the atoms that hold them, with the vacuum along +z. The slab is periodic in its plane, so two bonded atoms may be printed a cell apart. The minima and saddles are r²SCAN+rVV10's.", "the path's start": "Ru51 -1.28 5.40 12.37; Ru52 -2.70 7.88 12.37; Ru53 -1.43 10.09 12.37; Ru55 1.27 5.40 12.37; Ru56 0.00 7.79 12.30; Ru63 -4.12 5.40 12.37; O66 -2.70 6.24 13.51; Ru69 2.58 9.38 17.53; C70 0.60 8.70 18.13; C71 1.26 7.65 17.41; C72 0.79 6.97 16.16; C73 0.00 7.88 15.23; C74 2.43 7.30 18.16; C75 2.50 8.14 19.32; C76 1.36 9.00 19.30; H77 -0.31 9.20 17.83; H78 1.65 6.57 15.63; H79 0.16 6.11 16.43; H80 -0.26 7.29 14.32; H81 0.57 8.78 14.98; H82 -0.97 8.19 15.64; H83 3.14 6.53 17.88; H84 3.27 8.11 20.07; H85 1.12 9.75 20.04; C86 4.30 10.74 17.52; C87 4.43 9.81 16.44; C88 5.61 8.93 16.18; C89 5.32 7.72 15.30; C90 3.30 10.00 15.59; C91 2.48 11.04 16.12; C92 3.10 11.50 17.32; H93 4.99 10.86 18.34; H94 6.40 9.53 15.71; H95 6.02 8.58 17.14; H96 4.94 8.10 14.32; H97 4.51 7.10 15.69; H98 6.21 7.11 15.14; H99 3.08 9.42 14.70; H100 1.55 11.40 15.69; H101 2.72 12.27 17.97", "the saddle": "Ru51 -1.29 5.38 12.39; Ru52 -2.71 7.88 12.36; Ru53 -1.43 10.09 12.37; Ru55 1.29 5.38 12.38; Ru56 0.00 7.80 12.36; Ru63 -4.13 5.40 12.36; O66 -2.74 6.23 13.51; Ru69 2.15 9.14 17.41; C70 0.08 8.48 17.65; C71 0.81 7.46 16.97; C72 0.52 6.86 15.63; C73 -0.06 7.87 14.64; C74 1.86 7.03 17.86; C75 1.76 7.78 19.07; C76 0.66 8.68 18.94; H77 -0.77 9.02 17.25; H78 1.45 6.43 15.25; H79 -0.18 6.02 15.75; H80 -0.10 6.63 13.56; H81 0.50 8.81 14.71; H82 -1.11 8.07 14.85; H83 2.58 6.25 17.64; H84 2.41 7.68 19.93; H85 0.33 9.39 19.68; C86 3.87 10.43 17.78; C87 4.15 9.61 16.64; C88 5.34 8.72 16.47; C89 5.19 7.65 15.39; C90 3.16 9.91 15.66; C91 2.29 10.92 16.17; C92 2.73 11.24 17.49; H93 4.43 10.44 18.70; H94 6.21 9.35 16.23; H95 5.57 8.23 17.43; H96 5.08 8.17 14.41; H97 4.29 7.05 15.53; H98 6.06 7.00 15.34; H99 3.08 9.44 14.68; H100 1.44 11.35 15.65; H101 2.28 11.96 18.15", "the path's end": "Ru51 -1.32 5.38 12.39; Ru52 -2.71 7.88 12.37; Ru53 -1.43 10.09 12.36; Ru55 1.31 5.38 12.38; Ru56 0.00 7.83 12.40; Ru63 -4.13 5.41 12.36; O66 -2.75 6.24 13.52; Ru69 2.21 9.20 17.38; C70 0.12 8.64 17.63; C71 0.78 7.60 16.89; C72 0.44 7.10 15.52; C73 0.05 8.21 14.56; C74 1.82 7.08 17.73; C75 1.79 7.78 18.98; C76 0.74 8.74 18.91; H77 -0.70 9.24 17.27; H78 1.31 6.55 15.16; H79 -0.38 6.37 15.59; H80 -0.02 6.30 13.31; H81 0.73 9.06 14.71; H82 -0.96 8.58 14.79; H83 2.49 6.28 17.46; H84 2.44 7.61 19.82; H85 0.46 9.43 19.70; C86 3.98 10.43 17.78; C87 4.24 9.63 16.63; C88 5.40 8.71 16.43; C89 5.21 7.65 15.36; C90 3.26 9.99 15.65; C91 2.41 11.01 16.18; C92 2.86 11.28 17.51; H93 4.54 10.40 18.71; H94 6.28 9.32 16.17; H95 5.65 8.23 17.38; H96 5.06 8.16 14.38; H97 4.31 7.05 15.53; H98 6.08 6.99 15.28; H99 3.16 9.54 14.67; H100 1.58 11.48 15.68; H101 2.43 12.00 18.19"}, "run_times": ["search for the step's paths with the learned potential PET-MAD and D3(BJ) (101 atoms): 3,559 s on 16 vCPUs (AMD EPYC).", "first guesses at the step's saddles with the learned potential PET-MAD and D3(BJ) (101 atoms): 354 s on 16 vCPUs (AMD EPYC).", "searches for saddles and their ends with a learned potential, and not DFT, 3 runs (101 atoms): 19 to 47 s each on one shared H100.", "turning groups about their bonds, with no energies: 4 s on 4 vCPUs (AMD EPYC).", "relaxations with a learned potential, and not DFT, 2 runs (101 atoms): 16 to 47 s each on one shared H100.", "checks of the proposed structures with the learned potential PET-MAD and D3(BJ), 2 runs (101 atoms): 34 to 195 s each on 8 vCPUs (AMD EPYC).", "r²SCAN+rVV10 relaxation in our DFT code, with the learned potential PET-MAD choosing the steps, 9 runs (68 to 101 atoms): 107 to 820 s each on 16 vCPUs (AMD EPYC).", "r²SCAN+rVV10 single point in our DFT code, with a search for lower electronic states, 12 runs (68 to 101 atoms): 1,123 to 1,770 s each on 16 vCPUs (AMD EPYC).", "r²SCAN+rVV10 relaxation of a molecule in our DFT code, with the learned potential PET-MAD choosing the steps, 2 runs (33 atoms): 130 to 612 s each on 16 vCPUs (AMD EPYC).", "r²SCAN+rVV10 single point of a molecule in our DFT code, with a search for lower electronic states (33 atoms): 80 s on 16 vCPUs (AMD EPYC).", "r²SCAN+rVV10 search for saddles and their ends in our DFT code, with the learned potential PET-MAD choosing the steps (101 atoms): 6,986 s on 16 vCPUs (AMD EPYC).", "search for the lowest product with the learned potential PET-MAD and D3(BJ) (101 atoms): 936 s on 16 vCPUs (AMD EPYC).", "rev-vdW-DF2 single point in our DFT code, with a search for lower electronic states, 2 runs (68 to 101 atoms): 305 to 444 s each on 16 vCPUs (AMD EPYC).", "RPBE single point in our DFT code, with a search for lower electronic states, 2 runs (68 to 101 atoms): 288 to 543 s each on 16 vCPUs (AMD EPYC).", "rev-vdW-DF2 single point of a molecule in our DFT code, with a search for lower electronic states (33 atoms): 36 s on 16 vCPUs (AMD EPYC).", "RPBE single point of a molecule in our DFT code, with a search for lower electronic states (33 atoms): 23 s on 16 vCPUs (Intel Xeon).", "rev-vdW-DF2 single points on 3 structures in our DFT code, with a search for lower electronic states (101 atoms): 1,387 s on 16 vCPUs (AMD EPYC).", "RPBE single points on 3 structures in our DFT code, with a search for lower electronic states (101 atoms): 1,428 s on 16 vCPUs (AMD EPYC).", "r²SCAN+rVV10 force constants by finite differences in our DFT code, 5 runs (33 to 101 atoms): 313 to 3,368 s each on 16 vCPUs (AMD EPYC)."]}